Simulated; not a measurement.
{"formula": "SrAuIn2", "space_group": "Cmcm", "property": "Bader charges", "method": {"name": "r²SCAN, with Bader's analysis of the density", "program": "our DFT code", "known_error": "In our tests on over 100 crystals, our DFT code's and VASP's mean charges of an element differed by 0.01 e in the median, and by about 0.3 e at most, in perchlorates, where our DFT code's match a calculation with all the electrons."}, "notes": ["A Bader charge is not an oxidation state: in a salt it's usually smaller, and in an alloy it also counts how the atoms share the space.", "Our own script averages the atoms' charges, and gives any maximum of the density on a bond between two like atoms of a non-metal or metalloid to those atoms.", "Electrons between the atoms, as in an electride, count as an atom's unless the density has a maximum there.", "The values leave out spin–orbit coupling."], "values": {"mean_charges_e": {"Sr": 1.37, "Au": -1.3, "In": -0.03}, "mean_basin_volumes_Å3": {"Sr": 19.8, "Au": 29.0, "In": 26.6}}, "structure": {"cell": {"a": 4.692, "b": 11.303, "c": 7.696}, "sites": [["Sr", "4c", 0, 0.0724, 0.25], ["Au", "4c", 0, 0.7875, 0.25], ["In", "8f", 0, 0.3599, 0.0536]], "relaxed_in": "r²SCAN", "starting_structure": "a calculated one from the Alexandria database"}, "ground_state": {"method": "r²SCAN", "program": "our DFT code", "energy_above_hull_meV_per_atom": 5, "magnetic_order": "none"}, "run_times": {"this_property": ["Our DFT code, r²SCAN single point with Bader charges (8 atoms, 540 k-points): 35 s on 4 vCPUs (AMD EPYC)."]}}